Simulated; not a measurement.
{"formula": "Sr2AgBi2", "space_group": "C2/m", "property": "orbital make-up of the electronic states", "method": {"name": "r²SCAN+rVV10, with Löwdin's projections of the states", "program": "our DFT code", "known_error": "In our tests on 61 crystals, our DFT code and VASP agreed within 0.05 eV on a centre and 1 point on a share nine times in ten, but another choice of orbitals often changes a share by 10 to 60% of itself, and typically moves a centre by 0.1 eV, or by 0.3 for an early metal's d and 0.7 for a metal's p."}, "notes": ["Our DFT code projects the states on free atoms' orbitals, made orthogonal by Löwdin's method, and our own script averages over energy, so counts and shares are approximate.", "A shell's centre is the mean energy of the middle 80% of its filled states, over all its element's atoms, and its marks are the means around their 10% and 90% points. Its count includes its share of the bonds, so a formally empty shell has one too.", "Energies are from the Fermi level, and states are counted down to −12 eV, or −17 for Bi 6s and Bi 6p. A shell may have gaps between its marks, so its centre is a mean and needn't be a level. Weight in a distant band can pull a mark far out, and the centre too.", "Densities of states are of both spins, and are converged to about 5%, except beside narrow peaks and in dips. Those at the Fermi level are averaged over about 0.1 eV, so beside a steep edge they take in its tail.", "The rest of the states lies in shells that aren't named, such as most elements' outer s, or in no orbital, as between the atoms. Most metals' empty p shells aren't projected on, so their neighbours' counts and shares take in part of that weight.", "The empty d shell of Sr is projected on for the shares, and not for the counts.", "The d shell of Sr is wide enough to take in part of the neighbours' states, so its weight at the Fermi level can be too high.", "These states are calculated without spin–orbit coupling, which would split Bi 6p."], "values": {"filled_shells": {"Ag 4d": {"electrons_per_atom": 9.9, "centre_eV": -4.98, "lower_mark_eV": -5.2, "upper_mark_eV": -4.3}, "Bi 6s": {"electrons_per_atom": 1.8, "centre_eV": -10.92, "lower_mark_eV": -11.5, "upper_mark_eV": -8.4}, "Bi 6p": {"electrons_per_atom": 4.4, "centre_eV": -2.25, "lower_mark_eV": -4.4, "upper_mark_eV": -0.7}}, "states_at_the_fermi_level_per_eV_per_atom": 0.14, "mean_states_per_eV_per_atom_in_ranges_from_the_fermi_level": {"−1.5 to 0 eV": 0.41, "−0.3 to 0 eV": 0.16, "0 to 0.3 eV": 0.26, "0 to 1.5 eV": 0.4}, "shares_at_the_fermi_level_percent": {"Bi 6p": 58, "Sr 4d": 25, "Bi 6s": 3, "Ag 4d": 3, "the rest": 11}, "states_at_the_fermi_level_per_eV_per_atom_of_its_element": {"Sr 4d": 0.087, "Ag 4d": 0.019, "Bi 6s": 0.01, "Bi 6p": 0.2}}, "structure": {"cell": {"a": 12.423, "b": 4.826, "c": 11.767, "beta": 114.99}, "sites": [["Sr", "4i", 0.0177, 0, 0.3479], ["Sr", "4i", 0.1743, 0, 0.1053], ["Ag", "4i", 0.3012, 0, 0.6608], ["Bi", "4i", 0.3355, 0, 0.4125], ["Bi", "4i", 0.4609, 0, 0.1193]], "relaxed_in": "r²SCAN+rVV10", "starting_structure": "a calculated one from the Alexandria database"}, "ground_state": {"method": "r²SCAN+rVV10", "program": "our DFT code", "energy_above_hull_meV_per_atom": 71, "magnetic_order": "none"}, "notes_on_the_results": {"notes": ["Within 1.5 eV of the Fermi level the density of states, per eV and atom and averaged over about 0.1 eV, is highest (0.66) at the lower end of that range. Within 1.5 eV of the Fermi level it is lowest (0.12) at −0.05 eV.", "The remaining notes are on the crystal's structure and ground state.", "Spin–orbit coupling takes the ground state's density of states at the Fermi level from 0.14 to 0.20 per eV per atom."]}, "run_times": {"this_property": ["Our DFT code, r²SCAN+rVV10 single point with density of states, 2 runs (10 atoms, 8×8×8 k-mesh, 15×15×15 k-mesh for the density of states): 2.2 min each on 16 vCPUs (AMD EPYC).", "Of these, the runs added for the analysis of the shells (methods run: r²SCAN+rVV10) used 35 vCPU-minutes.", "Of these, the runs added for the analysis of the Fermi level (methods run: r²SCAN+rVV10) used 36 vCPU-minutes.", "A calculation may also rest on runs that weren't added for it."]}}